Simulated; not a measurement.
{"formula": "TaNb4", "space_group": "I4/m", "property": "relaxed structure and formation energy", "method": {"name": "r²SCAN", "program": "dft", "known_error": "On alloys and other crystals with few anions or none in our tests, it missed measured formation enthalpies by 0.05 eV per atom and volumes by 1.5% on average. Its competing phases and elements may have used any of our builds. Put on one zero, their energies agreed within 0.13 meV per atom in nine of ten, but about one magnetic run in fifty ended in another state."}, "notes": ["A learned potential took the relaxation's first steps, and DFT finished it. No distortion of lower symmetry was looked for, except any that an order of spins or orbitals brings, so the crystal may be unstable against one.", "The values with spin–orbit coupling rest on a further run, with no atom moved. All the others leave it out.", "The hull is built from a list of measured and predicted phases of these elements, in the same method. Most of those were relaxed by a learned potential and then loosely by DFT, which in a few left the potential's cell as it was.", "In our tests the cohesive energies of 22 transition metals missed by 0.4 eV per atom on average, and a compound carries its elements' errors in proportion.", "The states at the Fermi level are averaged over about 0.1 eV.", "The formation energy is relative to bcc Ta and bcc Nb.", "Our list of phases has no other structure of this formula, so none was compared."], "values": {"formation_energy_eV_per_atom": -0.003, "energy_above_hull_meV_per_atom": 1, "cohesive_energy_eV_per_atom": 6.74, "band_gap_eV": 0.0, "states_at_fermi_level_per_eV_per_atom": 1.35, "unenhanced_sommerfeld_coefficient_mJ_per_K2_per_mol_of_atoms": 3.18, "density_g_per_cm3": 10.19, "volume_Å3_per_atom": 18.02, "magnetic_order": "none", "formation_energy_with_spin_orbit_eV_per_atom": -0.004, "band_gap_with_spin_orbit_eV": 0.0, "states_at_fermi_level_with_spin_orbit_per_eV_per_atom": 1.35, "dimensions_of_bonding": 3, "is_polar": false, "nearest_neighbours_Å": {"Nb–Nb": 2.83, "Ta–Nb": 2.88}, "neighbours": {"Ta": "12 Nb (8 at 2.88 and 4 at 3.27 Å) and 2 Ta at 3.31 Å", "Nb": "11 Nb (6 at 2.83 to 2.86 and 5 at 3.30 to 3.33 Å) and 3 Ta (2 at 2.88 and 1 at 3.27 Å)"}, "lowest_mixture_of_other_formulas": [{"formula": "Ta3Nb13", "space_group": "Amm2", "share_of_atoms": 0.941, "formation_energy_eV_per_atom": -0.003, "structure_is_from": "Alexandria"}, {"formula": "Ta2Nb3", "space_group": "C2/m", "share_of_atoms": 0.059, "formation_energy_eV_per_atom": -0.005, "structure_is_by_analogy": true}], "energy_above_that_mixture_meV_per_atom": 1}, "measured": ["Measured on Nb0.8Ta0.2 (alloy, Im-3m): Sommerfeld coefficient 7.25 mJ/(K²·mol of atoms)."], "structure": {"cell": {"a": 7.381, "c": 3.308}, "sites": [["Ta", "2a", 0, 0, 0], ["Nb", "8h", 0.1984, 0.3966, 0]], "relaxed_in": "r²SCAN", "before_relaxation": {"source": "a guess, made by putting other elements into another crystal's structure, and relaxing or resizing it with learned potentials", "space_group": "I4/m", "cell": {"a": 7.417, "c": 3.318}, "sites": [["Ta", "2a", 0, 0, 0], ["Nb", "8h", 0.198, 0.395, 0]]}}, "notes_on_the_results": {"notes": ["The relaxed crystal is itself among the listed phases, one built by analogy with a form of TaW₄.", "No lower state came from starting with parallel or opposed spins."]}, "run_times": {"relaxation_and_ground_state": ["The learned potential PET-MAD, first guess at the structure, which DFT may not use (5 atoms): 9 s on 4 vCPUs (AMD EPYC).", "r²SCAN single point, 11 runs: from 5 s (5 atoms, 375 k-points, light settings) to 14 s (5 atoms, 375 k-points, spin-polarised, light settings) on 4 vCPUs, summing to 1.7 min.", "r²SCAN single point (10 atoms, 192 k-points, spin-polarised, light settings): 6 s on 16 vCPUs (AMD EPYC).", "r²SCAN relaxation (5 atoms, 375 k-points, 6 steps): 11 s on 4 vCPUs (AMD EPYC).", "r²SCAN relaxation (5 atoms, 1,029 k-points, 4 steps): 9 s on 16 vCPUs (AMD EPYC).", "r²SCAN single point with band energies (5 atoms, 648 k-points, bands at 317 k-points): 12 s on 4 vCPUs (Intel Xeon).", "r²SCAN single point with density of states (5 atoms, 192 k-points, 1,536-point k-mesh for the density of states): 11 s on 4 vCPUs (Intel Xeon).", "r²SCAN+SOC single point with density of states (5 atoms, 192 k-points, 1,536-point k-mesh for the density of states): 14 s on 16 vCPUs (AMD EPYC).", "Together these used 17 vCPU-minutes."]}}